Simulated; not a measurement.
{"formula": "TaAgAu", "space_group": "P4/nmm", "property": "surface energy and work function", "of": {"face": "(1 0 0)", "termination": "TaAgAu, with TaAgAu at 1.43 Å beneath it as cut"}, "method": {"name": "r²SCAN on a slab", "program": "dft", "known_error": "In our r²SCAN tests, work functions were 0.2 eV too low on average and up to 0.7 (37 faces of 16 crystals), and five elements' mean surface energies within 21% of measurement; compounds' are untested."}, "notes": ["The surface stress is rough: in our test on one face of a metal, it went from 0.8 to 1.9 N/m with the mesh and the thickness.", "The cut breaks 10.9 Ag–Ag (2.86 to 2.91 Å), 10.9 Ag–Au (2.95 Å), 10.9 Ta–Au (2.90 Å), 10.9 Ta–Ta (2.86 to 3.00 Å) and 5.5 Au–Au (2.86 Å) bonds per nm², for the two new faces together.", "The slab is bare and stoichiometric. A learned potential (PET-OMat) chose its cut and starting positions, from which r²SCAN relaxed it. A reconstruction may have been missed, and no other thickness was tried.", "The values leave out spin–orbit coupling."], "structure": {"origin_choice": 2, "cell": {"a": 2.862, "c": 12.776}, "sites": [["Ta", "2c", 0.25, 0.25, 0.0869], ["Ag", "2c", 0.25, 0.25, 0.4179], ["Au", "2c", 0.25, 0.25, 0.7503]], "relaxed_in": "r²SCAN", "starting_structure": "a calculated one from the Alexandria database", "slab": {"atoms": 30, "thickness_A": 14.3, "surface_cell": {"a": 2.86, "b": 12.78, "gamma": 90.0}}}, "values": {"surface_energy_J_per_m2": 1.71, "work_function_eV": 4.24, "tensile_surface_stress_averaged_over_directions_N_per_m": 1.5, "outer_atoms_move_out_from_slab_middle_A": {"Ta": -0.26, "Ag": -0.07, "Au": 0.06}}, "ground_state": {"method": "r²SCAN", "program": "dft", "energy_above_hull_meV_per_atom": 26, "magnetic_order": "none"}, "notes_on_the_results": {"notes": ["Another cut of this face gives 1.73 J/m²."]}, "run_times": {"this_property": ["The learned potential PET-OMat, first guess at the structure, which DFT may not use (6 atoms): 6 s on 4 vCPUs (AMD EPYC).", "The learned potential PET-OMat, screening and relaxations of candidate slabs, 3 runs (at most 112 atoms): from 45 s (1 face) to 3.1 min (14 faces) on 16 vCPUs (AMD EPYC), summing to 4.7 min.", "r²SCAN relaxation in a fixed cell (6 atoms, 169 k-points, cell with vacuum, 4 steps): 6 s on 4 vCPUs (AMD EPYC).", "r²SCAN relaxation in a fixed cell, 4 runs (cell with vacuum): from 33 s (30 atoms, 39 k-points, 4 steps) to 2.5 min (60 atoms, 26 k-points, 6 steps) on 16 vCPUs, summing to 4.8 min.", "r²SCAN single point, 4 runs (6 atoms): from 13 s (361 k-points, cell with vacuum) to 52 s (2,280 k-points) on 4 vCPUs (AMD EPYC), summing to 1.9 min.", "r²SCAN single point, 5 runs: from 34 s (12 atoms, 1,311 k-points) to 2.9 min (60 atoms, 57 k-points, cell with vacuum) on 16 vCPUs (AMD EPYC), summing to 5.9 min.", "Together these used 4.3 vCPU-hours.", "These runs were for 5 cuts of its faces together."]}}